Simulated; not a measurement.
{"formula": "GaN", "space_group": "F-43m", "property": "the optical frequencies, with the atoms that move in each", "method": {"name": "lattice dynamics at Γ, starting from the crystal as relaxed in r²SCAN", "program": "our DFT code", "run_in": "r²SCAN", "as_run": ["Our DFT code calculated the vibrations at Γ by perturbation theory in r²SCAN, for the relaxed crystal."], "in_general": "The harmonic frequencies at the zone centre of the primitive cell are calculated in the ground state's own method and magnetic order, for a metal or an insulator. They leave out the longitudinal shift, anharmonicity and the rest of the zone, so they can't show that a crystal is stable. Against 15 or more crystals' measurements, r²SCAN's and HSE06's highest frequency was typically 2 or 3% off, more if soft. Our DFT code gives the force constants, or VASP the forces on displaced atoms, from which our own scripts take them. The scripts impose the crystal's symmetry and the acoustic sum rule, and find the modes."}, "notes": ["Our DFT code calculated the vibrations at Γ by perturbation theory in r²SCAN, for the relaxed crystal."], "structure": {"cell": {"a": 4.498}, "sites": [["Ga", "4a", 0, 0, 0], ["N", "4c", 0.25, 0.25, 0.25]], "relaxed_in": "r²SCAN", "starting_structure": "a calculated one from the Open Quantum Materials Database"}, "values": {"lowest_optical_vibration_at_Γ_in_cm⁻¹": 546, "highest_vibration_at_Γ_without_the_longitudinal_shift_in_cm⁻¹": 546}, "notes_on_the_results": {"notes": ["Optical vibrations at Γ in cm⁻¹: 546 (×3). Its kinetic energy is 83% N and 17% Ga. In a polar crystal these are the transverse frequencies.", "Each element's frequency in cm⁻¹, if one of its atoms moved in every primitive cell, all in step, with the other atoms held, as a root mean square over sites and directions: Ga 223 and N 498. That leaves out the forces between an atom and its own copies, the nearest 3.2 Å away, so an atom that moved alone could be far faster. The root mean square of all the frequencies at Γ, with the three acoustic ones as zero, is 386 cm⁻¹."]}, "run_times": {"this_calculation": ["Our DFT code, r²SCAN DFPT Γ-point phonons with their ground state (2 atoms, 9×9×9 k-mesh): 13 s on 4 vCPUs (AMD EPYC)."]}}